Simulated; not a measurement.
{"formula": "SrGeTeO6", "space_group": "P312", "property": "point defect", "of": {"defect": "O vacancy"}, "method": {"name": "HSE06 supercell at one k-point, with the atoms held where r²SCAN left them after a search in PBEsol, and corrected for its size", "program": "VASP 6.6.1, with our DFT code for the band gap and the permittivities, and pydefect 0.10.1 for the correction", "known_error": "Seven anion vacancies' levels were 0.5 eV from measured ones on average."}, "notes": ["Charges from +2 to 0 were calculated, in a supercell of 72 atoms whose images lie 10.2 Å apart. There, at one mean-value k-point, away from Γ, VASP relaxed six defect structures with PBEsol, and then, with r²SCAN, the best at each charge that the defect held. A relaxation stops, often at its first step in the second functional, once it is predicted to gain under 4 meV more in the first or 8 meV in the second, and that gain is counted. One that runs out of steps may have up to 50 meV left. The size correction (after Kumagai and Oba) uses a static permittivity of 6.9 to 10.1 by axis.", "VASP then ran HSE06 on three of the defect's structures and on the perfect cell, with the atoms held. Those are the states that were stable in r²SCAN or might become so, and the hybrid hasn't tested any other charge. The valence-band top is the perfect cell's highest level, moved by r²SCAN's step from its k-point to the true top, and the gap of 5.1 eV is HSE06's by our DFT code. These values leave out spin–orbit coupling, which hardly changes the ground state's gap.", "The remaining notes are on the crystal's structure and ground state.", "The gap in r²SCAN is typically 20 to 30% too narrow, by our tests."], "caution": "Some of these results are doubtful; see the notes after them.", "structure": {"cell": {"a": 5.079, "c": 5.442}, "sites": [["Sr", "1a", 0, 0, 0], ["Ge", "1d", "1/3", "2/3", 0.5], ["Te", "1f", "2/3", "1/3", 0.5], ["O", "6l", 0.004, 0.3823, 0.6977]], "relaxed_in": "r²SCAN", "starting_structure": "a measured one from the Crystallography Open Database"}, "values": {"host_band_gap_eV": 5.13, "stable_charges": [2, 1, 0], "further_charges_may_be_stable": true, "transition_levels": [{"charges": "+2/+1", "above_valence_band_eV": 2.22, "below_conduction_band_eV": 2.91}, {"charges": "+1/0", "above_valence_band_eV": 2.44, "below_conduction_band_eV": 2.69}]}, "ground_state": {"method": "r²SCAN", "program": "our DFT code", "energy_above_hull_meV_per_atom": 0, "magnetic_order": "none"}, "notes_on_the_results": {"notes": ["As the Fermi level rises through the gap, the defect's charge goes from +2 to +1, then 0. (+2/+1) lies 2.22 eV above the valence-band top and 2.91 eV below the conduction-band bottom. (+1/0) lies 2.44 eV above the valence-band top and 2.69 eV below the conduction-band bottom. No negative state was found to be stable in the gap.", "Counting from the valence-band top, the study from r²SCAN's energies, in the same gap, has (+2/+1) at 2.13 eV; (+1/0) at 2.46 eV.", "At a charge of +2, its nearest Ge (at first 1.90 Å away) moves about 0.3 Å outwards, and its nearest Te (at first 1.93 Å away) moves about 0.3 Å outwards. At a charge of +1, with one unpaired electron and 92% of the atoms' spin on one Te and four O, its nearest Ge (at first 1.90 Å away) moves about 0.35 Å outwards, and its nearest Te (at first 1.93 Å away) moves by under 0.05 Å on average. At a charge of 0, its nearest Ge (at first 1.90 Å away) moves about 0.35 Å outwards, and its nearest Te (at first 1.93 Å away) moves about 0.2 Å inwards.", "No run was made at a negative charge, since the search stops where PBEsol shows no level of the defect's own for more electrons, so such a state isn't ruled out.", "The charge +1 is stable by only 0.11 eV, which is within this method's error, so it may not be stable at all. HSE06 often makes so wide a gap too narrow, by a few tenths of an eV or, in the widest, by over 2 eV, so levels may lie further from one edge or both than is given, and one just inside the true gap may be missed."]}, "run_times": {"this_property": ["Our DFT code, r²SCAN single point (9 atoms, 81 k-points): 11 s on 4 vCPUs (AMD EPYC).", "Our DFT code, HSE06 single point with band energies (9 atoms, 4×4×4 k-mesh, bands at 1 k-point): 19 s on 16 vCPUs (AMD EPYC).", "Our DFT code, r²SCAN single point with band energies (9 atoms, 6×6×6 k-mesh, bands at 4 k-points): 11 s on 4 vCPUs (AMD EPYC).", "Our DFT code, r²SCAN DFPT Γ-point phonons, permittivity and Born charges with their ground state (9 atoms, 81 k-points, further k-points of its own for the field's response): 14 s on 16 vCPUs (AMD EPYC).", "pydefect, finite-size charge corrections, 8 runs: 2 to 3 s each on 4 vCPUs, summing to 18 s.", "Its runs, timed or not, include those on the perfect crystal, and the semilocal search for the defect's structures."]}}